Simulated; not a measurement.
{"formula": "Ca3CuSn3", "space_group": "C2/m", "property": "relaxed structure and formation energy", "method": {"name": "r²SCAN", "program": "dft", "known_error": "On alloys and other crystals with few anions or none in our tests, it missed measured formation enthalpies by 0.05 eV per atom and volumes by 1.5% on average. Its competing phases and elements may have used any of our builds. Put on one zero, their energies agreed within 0.13 meV per atom in nine of ten, but about one magnetic run in fifty ended in another state."}, "notes": ["A learned potential took the relaxation's first steps, and DFT finished it. No distortion of lower symmetry was looked for, except any that an order of spins or orbitals brings, so the crystal may be unstable against one.", "The values with spin–orbit coupling rest on a further run, with no atom moved. All the others leave it out.", "The hull is built from a list of measured and predicted phases of these elements, in the same method. Most of those were relaxed by a learned potential and then loosely by DFT, which in a few left the potential's cell as it was.", "In our tests the cohesive energies of 22 transition metals missed by 0.4 eV per atom on average, and a compound carries its elements' errors in proportion.", "The states at the Fermi level are averaged over about 0.1 eV.", "A label such as Ca1 counts that element's sites, in the structure's order.", "The formation energy is relative to fcc Ca, fcc Cu and grey Sn.", "Our list of phases has no other structure of this formula, so none was compared.", "r²SCAN puts grey tin, the reference for Sn, about 0.1 eV per atom too far below white tin, the metal (against the real difference in Mehl et al., arXiv:2010.07168). So a metal's formation energy can be about 0.1 eV too high for each Sn atom, as our fit to measured intermetallics also finds, with a wide scatter. That changes its energy above the hull only where elemental Sn is a competing phase."], "values": {"formation_energy_eV_per_atom": -0.644, "energy_above_hull_meV_per_atom": 0, "cohesive_energy_eV_per_atom": 3.49, "band_gap_eV": 0.0, "states_at_fermi_level_per_eV_per_atom": 0.26, "unenhanced_sommerfeld_coefficient_mJ_per_K2_per_mol_of_atoms": 0.6, "density_g_per_cm3": 4.79, "volume_Å3_per_atom": 26.75, "magnetic_order": "none", "formation_energy_with_spin_orbit_eV_per_atom": -0.645, "band_gap_with_spin_orbit_eV": 0.0, "states_at_fermi_level_with_spin_orbit_per_eV_per_atom": 0.25, "dimensions_of_bonding": 3, "is_polar": false, "nearest_neighbours_Å": {"Cu–Sn": 2.66, "Sn–Sn": 2.89, "Ca–Sn": 3.2}, "neighbours": {"Ca1": "7 Sn at 3.23 to 3.47 Å, 4 Cu (2 at 3.25, 1 at 3.35 and 1 at 3.36 Å) and 4 Ca (1 at 3.80, 1 at 3.82 and 2 at 4.07 Å)", "Ca2": "7 Sn at 3.20 to 3.35 Å and 6 Ca at 3.71 to 4.24 Å", "Ca3": "6 Sn at 3.20 to 3.30 Å, 2 Cu at 3.40 Å and 6 Ca at 3.71 to 4.12 Å", "Cu": "4 Sn (2 at 2.66, 1 at 2.69 and 1 at 2.86 Å) and 6 Ca at 3.25 to 3.40 Å", "Sn1": "3 Cu (2 at 2.66 and 1 at 2.86 Å), 1 Sn at 2.98 Å and 6 Ca at 3.20 to 3.47 Å", "Sn2": "2 Sn at 2.89 and 2.93 Å and 7 Ca at 3.20 to 3.35 Å", "Sn3": "1 Cu at 2.69 Å, 1 Sn at 2.93 Å and 7 Ca at 3.23 to 3.32 Å"}, "shortest_distances_of_other_pairs_Å": {"Cu–Cu": 3.89}, "lowest_mixture_of_other_formulas": [{"formula": "CaSn", "space_group": "Cmcm", "share_of_atoms": 0.857, "formation_energy_eV_per_atom": -0.75, "structure_is_from": "the Materials Project"}, {"formula": "Cu", "share_of_atoms": 0.143}], "energy_above_that_mixture_meV_per_atom": -1}, "structure": {"cell": {"a": 11.226, "b": 4.65, "c": 15.263, "beta": 109.96}, "sites": [["Ca", "4i", 0.0387, 0, 0.3875], ["Ca", "4i", 0.0943, 0, 0.9176], ["Ca", "4i", 0.2439, 0, 0.2341], ["Cu", "4i", 0.2552, 0, 0.6034], ["Sn", "4i", 0.3594, 0, 0.4568], ["Sn", "4i", 0.3816, 0, 0.9227], ["Sn", "4i", 0.4609, 0, 0.7588]], "relaxed_in": "r²SCAN", "before_relaxation": {"source": "a calculated one from the Alexandria database", "space_group": "C2/m", "cell": {"a": 11.293, "b": 4.68, "c": 15.334, "beta": 109.86}, "sites": [["Ca", "4i", 0.037, 0, 0.387], ["Ca", "4i", 0.094, 0, 0.9178], ["Ca", "4i", 0.243, 0, 0.2336], ["Cu", "4i", 0.2555, 0, 0.605], ["Sn", "4i", 0.3586, 0, 0.4569], ["Sn", "4i", 0.3802, 0, 0.9229], ["Sn", "4i", 0.4627, 0, 0.759]]}}, "notes_on_the_results": {"notes": ["The relaxed crystal is itself among the listed phases, one from Alexandria.", "No moments survive from a start with parallel spins.", "Its electrons could fill whole bands, but these overlap the next by at least 1.53 eV."]}, "run_times": {"relaxation_and_ground_state": ["The learned potential PET-MAD, first guess at the structure, which DFT may not use (14 atoms): 15 s on 4 vCPUs (AMD EPYC).", "r²SCAN single point, 4 runs (14 atoms): from 14 s (120 k-points, light settings) to 64 s (288 k-points) on 4 vCPUs (Intel Xeon), summing to 2.8 min.", "r²SCAN relaxation (14 atoms, 120 k-points, 5 steps): 49 s on 4 vCPUs (Intel Xeon 6975P-C).", "r²SCAN single point with band energies (14 atoms, 144 k-points, bands at 215 k-points): 2.0 min on 4 vCPUs (Intel Xeon 6975P-C).", "r²SCAN single point with density of states (14 atoms, 64 k-points, 512-point k-mesh for the density of states): 77 s on 4 vCPUs (Intel Xeon 6975P-C).", "r²SCAN+SOC single point with density of states (14 atoms, 64 k-points, 512-point k-mesh for the density of states): 87 s on 16 vCPUs (AMD EPYC).", "Together these used 52 vCPU-minutes."]}}